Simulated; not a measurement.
{"formula": "C14H8Fe2N2O8Se2", "space_group": "P2_1", "property": "electric field gradients and quadrupole couplings", "method": {"name": "r²SCAN+rVV10", "program": "dft", "known_error": "In our tests on 74 crystals, 83 quadrupole couplings of various elements lay typically 10% from the measured ones, and within 25% four times in five, though small ones can be far off."}, "notes": ["The gradients are for atoms at rest. Vzz is the tensor's principal value of largest size. A coupling is the size of eQVzz/h, for the isotope's tabulated quadrupole moment Q (Stone, IAEA, INDC(NDS)-0833, 2021). A site's number counts its element's sites in the structure's order.", "Our tests had no ²H, and no ¹⁴N in a molecule. Where water or a CH₃, NH₃ or NH₄ group turns, a measured coupling is an average, and can be far smaller."], "caution": "Some of these results are doubtful; see the notes after them.", "structure": {"cell": {"a": 7.444, "b": 10.289, "c": 11.78, "beta": 104.1}, "sites": [["N", "2a", -0.0034, -0.0016, 0.1406], ["N", "2a", 0.3916, 0.192, 0.8815], ["H", "2a", 0.0147, 0.123, 0.0035], ["H", "2a", 0.0998, 0.3779, 0.7438], ["H", "2a", 0.0809, 0.7633, 0.2375], ["H", "2a", 0.1877, 0.638, 0.9424], ["H", "2a", 0.2519, 0.5038, 0.8097], ["H", "2a", 0.2659, 0.0627, 0.0346], ["H", "2a", 0.3466, 0.6314, 0.2262], ["H", "2a", 0.4713, 0.4264, 0.9769], ["Fe", "2a", 0.1001, 0.8028, 0.6786], ["Fe", "2a", 0.2293, 0.2175, 0.3698], ["C", "2a", 0.0392, 0.619, 0.9188], ["C", "2a", 0.0477, 0.9698, 0.6812], ["C", "2a", 0.1074, 0.4773, 0.7747], ["C", "2a", 0.1507, 0.9248, 0.1375], ["C", "2a", 0.1728, 0.8129, 0.5475], ["C", "2a", 0.1776, 0.8017, 0.1915], ["C", "2a", 0.2652, 0.2301, 0.5226], ["C", "2a", 0.2809, 0.9691, 0.0772], ["C", "2a", 0.3195, 0.7877, 0.775], ["C", "2a", 0.3266, 0.7259, 0.1849], ["C", "2a", 0.3564, 0.3613, 0.3686], ["C", "2a", 0.3988, 0.1009, 0.359], ["C", "2a", 0.4313, 0.8935, 0.0716], ["C", "2a", 0.454, 0.772, 0.1253], ["O", "2a", 0.0055, 0.077, 0.681], ["O", "2a", 0.2273, 0.8162, 0.4643], ["O", "2a", 0.2883, 0.2436, 0.6218], ["O", "2a", 0.2636, 0.2409, 0.9175], ["O", "2a", 0.3925, 0.077, 0.8519], ["O", "2a", 0.4369, 0.4566, 0.3693], ["O", "2a", 0.4608, 0.7708, 0.8391], ["O", "2a", 0.4872, 0.5268, 0.644], ["Se", "2a", 0.0296, 0.583, 0.627], ["Se", "2a", 0.0706, 0.277, 0.1748]], "relaxed_in": "r²SCAN+rVV10", "starting_structure": "a measured one from the Crystallography Open Database"}, "values": {"sites": {"N1": {"Vzz_1e21_V_per_m2": -9.36, "asymmetry": 0.02, "Vzz_axis": "at 83° to its shortest bond (to C)", "isotope": "14N", "quadrupole_coupling_size_MHz": 4.62, "highest_NQR_line_MHz": 3.5}, "N2": {"Vzz_1e21_V_per_m2": -2.29, "asymmetry": 0.42, "Vzz_axis": "at 60° to its shortest bond (to O)", "isotope": "14N", "quadrupole_coupling_size_MHz": 1.13, "highest_NQR_line_MHz": 0.968}, "H1": {"Vzz_1e21_V_per_m2": 2.7, "asymmetry": 0.06, "isotope": "2H", "quadrupole_coupling_size_MHz": 0.187, "highest_NQR_line_MHz": 0.143}, "H2": {"Vzz_1e21_V_per_m2": 2.83, "asymmetry": 0.07, "isotope": "2H", "quadrupole_coupling_size_MHz": 0.195, "highest_NQR_line_MHz": 0.15}, "H3": {"Vzz_1e21_V_per_m2": 2.95, "asymmetry": 0.1, "isotope": "2H", "quadrupole_coupling_size_MHz": 0.204, "highest_NQR_line_MHz": 0.158}, "H4": {"Vzz_1e21_V_per_m2": 2.73, "asymmetry": 0.06, "isotope": "2H", "quadrupole_coupling_size_MHz": 0.189, "highest_NQR_line_MHz": 0.144}, "H5": {"Vzz_1e21_V_per_m2": 2.73, "asymmetry": 0.07, "isotope": "2H", "quadrupole_coupling_size_MHz": 0.188, "highest_NQR_line_MHz": 0.144}, "H6": {"Vzz_1e21_V_per_m2": 2.83, "asymmetry": 0.11, "isotope": "2H", "quadrupole_coupling_size_MHz": 0.196, "highest_NQR_line_MHz": 0.152}, "H7": {"Vzz_1e21_V_per_m2": 2.86, "asymmetry": 0.04, "isotope": "2H", "quadrupole_coupling_size_MHz": 0.198, "highest_NQR_line_MHz": 0.15}, "H8": {"Vzz_1e21_V_per_m2": 2.87, "asymmetry": 0.03, "isotope": "2H", "quadrupole_coupling_size_MHz": 0.198, "highest_NQR_line_MHz": 0.15}, "Fe1": {"Vzz_1e21_V_per_m2": -3.86, "asymmetry": 0.69}, "Fe2": {"Vzz_1e21_V_per_m2": -5.38, "asymmetry": 0.17}, "C1": {"Vzz_1e21_V_per_m2": -2.95, "asymmetry": 0.74}, "C2": {"Vzz_1e21_V_per_m2": -6.69, "asymmetry": 0.11}, "C3": {"Vzz_1e21_V_per_m2": -2.98, "asymmetry": 0.8}, "C4": {"Vzz_1e21_V_per_m2": -3.08, "asymmetry": 0.49}, "C5": {"Vzz_1e21_V_per_m2": -6.59, "asymmetry": 0.11}, "C6": {"Vzz_1e21_V_per_m2": 2.27, "asymmetry": 0.43}, "C7": {"Vzz_1e21_V_per_m2": -6.55, "asymmetry": 0.09}, "C8": {"Vzz_1e21_V_per_m2": 2.19, "asymmetry": 0.43}, "C9": {"Vzz_1e21_V_per_m2": -6.61, "asymmetry": 0.04}, "C10": {"Vzz_1e21_V_per_m2": 3.36, "asymmetry": 0.25}, "C11": {"Vzz_1e21_V_per_m2": -6.54, "asymmetry": 0.11}, "C12": {"Vzz_1e21_V_per_m2": -6.67, "asymmetry": 0.02}, "C13": {"Vzz_1e21_V_per_m2": 3.35, "asymmetry": 0.21}, "C14": {"Vzz_1e21_V_per_m2": 2.64, "asymmetry": 0.96}, "O1": {"Vzz_1e21_V_per_m2": 1.43, "asymmetry": 0.33, "isotope": "17O", "quadrupole_coupling_size_MHz": 0.887, "highest_NQR_line_MHz": 0.261}, "O2": {"Vzz_1e21_V_per_m2": 0.97, "asymmetry": 0.89, "isotope": "17O", "quadrupole_coupling_size_MHz": 0.602, "highest_NQR_line_MHz": 0.162}, "O3": {"Vzz_1e21_V_per_m2": 1.2, "asymmetry": 0.51, "isotope": "17O", "quadrupole_coupling_size_MHz": 0.742, "highest_NQR_line_MHz": 0.213}, "O4": {"Vzz_1e21_V_per_m2": -21.4, "asymmetry": 0.81, "isotope": "17O", "quadrupole_coupling_size_MHz": 13.3, "highest_NQR_line_MHz": 3.62}, "O5": {"Vzz_1e21_V_per_m2": -21.9, "asymmetry": 0.74, "isotope": "17O", "quadrupole_coupling_size_MHz": 13.6, "highest_NQR_line_MHz": 3.74}, "O6": {"Vzz_1e21_V_per_m2": 1.13, "asymmetry": 0.57, "isotope": "17O", "quadrupole_coupling_size_MHz": 0.697, "highest_NQR_line_MHz": 0.198}, "O7": {"Vzz_1e21_V_per_m2": -1.28, "asymmetry": 0.53, "isotope": "17O", "quadrupole_coupling_size_MHz": 0.791, "highest_NQR_line_MHz": 0.226}, "O8": {"Vzz_1e21_V_per_m2": -1.32, "asymmetry": 0.38, "isotope": "17O", "quadrupole_coupling_size_MHz": 0.817, "highest_NQR_line_MHz": 0.239}, "Se1": {"Vzz_1e21_V_per_m2": 27.9, "asymmetry": 0.58}, "Se2": {"Vzz_1e21_V_per_m2": 28.0, "asymmetry": 0.5}}}, "ground_state": {"method": "r²SCAN+rVV10", "program": "dft", "energy_above_hull_meV_per_atom": 366, "magnetic_order": "none"}, "notes_on_the_results": {"notes": ["By Löwdin's projections, N1's p orbital along the axis of Vzz holds 1.58 electrons, and the two across it 1.16 each on average; N2's p orbital along the axis of Vzz holds 1.13 electrons, and the two across it 1.07 each on average. These counts move charge from anions to cations, so they compare only between sites with like neighbours, and to about 0.03 electron. In our tests such counts followed large changes of a gradient, but not always those of about 10%.", "Where the asymmetry is near 1, Vzz's sign and axis say little.", "The remaining notes are on the crystal's structure and ground state.", "Its volume ends 7% smaller than in the measured structure from which it began. The calculation leaves out thermal and zero-point expansion.", "In our tests on crystals of molecules, so narrow a gap in r²SCAN+rVV10 was typically 40 to 50% narrower than HSE06's."]}, "run_times": {"this_property": ["r²SCAN+rVV10 single point with electric field gradients (72 atoms, 54 k-points): 1.8 min on 16 vCPUs (Intel Xeon).", "r²SCAN+rVV10 single point (72 atoms, 54 k-points): 2.1 min on 16 vCPUs (Intel Xeon).", "Together these used 63 vCPU-minutes."]}}